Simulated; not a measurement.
{"formula": "YbMn2As2", "space_group": "P-3m1", "property": "magnetic moments under pressure", "method": {"name": "r²SCAN, from cells of slightly less and more volume with the shape and atoms relaxed, at 0 K", "program": "dft", "known_error": "In our tests of r²SCAN on three strongly magnetic metals, the net moment's fall with pressure was within 12% of the measured one in two of them, but three times too small in YFe₂, and in 29 crystals whose d ln m/d ln V was 1 or more, another meta-GGA found no magnetic order in half, and typically differed by a factor of two in the rest."}, "notes": ["r²SCAN can give V, Cr or Mn moments that are too large, or that the real metal lacks, and may then make it far too soft. In one test, on ten metals in which a third or more of the atoms were of those elements and had at least 1 μB, three bulk moduli were 24 to 43% below the measured ones, and the rest within 18%.", "The values leave out spin–orbit coupling.", "The remaining notes are on the crystal's structure and ground state.", "r²SCAN binds trivalent Yb too weakly, by about 0.6 eV for each Yb atom beyond its usual error, and divalent YbCl₂ by 0.4, in our tests against measurement.", "r²SCAN can give a metal moments that are too large, or that the real one lacks, and can choose the wrong order.", "r²SCAN's large moments on Mn made several metals' volumes over 5% too large in our tests."], "caution": "The crystal's structure or ground state is in some doubt; see the notes after the results.", "values": {"log_moment_slope_with_log_volume": 0.34, "hydrostatic_bulk_modulus_GPa": 61.5}, "structure": {"cell": {"a": 4.192, "c": 6.803}, "sites": [["Yb", "1a", 0, 0, 0], ["Mn", "2d", "1/3", "2/3", 0.3773], ["As", "2d", "1/3", "2/3", 0.748]], "relaxed_in": "r²SCAN", "starting_structure": "a measured one from the Crystallography Open Database"}, "ground_state": {"method": "r²SCAN", "program": "dft", "energy_above_hull_meV_per_atom": 0, "magnetic_order": "antiferromagnetic"}, "notes_on_the_results": {"notes": ["With 2% less and more volume (steps of 0.02 in ln V), and the shape and atoms relaxed, in the same magnetic order, the pressure changes by +1.28 and −1.18 GPa, which is a bulk modulus of 61.5 GPa. Each 1% of volume changes a by 0.32% and c by 0.37%.", "The integral of the spin density's size, which is 1.81 μB per atom, changes by −0.71% when squeezed and by +0.67% when stretched, so d ln m/d ln V is 0.34.", "The remaining notes are on the crystal's structure and ground state.", "r²SCAN puts ytterbium's filled 4f states too high, which often closes a gap. In that functional the crystal's electrons nearly fill whole bands, so the real one may well be a semiconductor.", "Spin–orbit coupling takes the ground state's density of states at the Fermi level from 0.16 to 0.91 per eV per atom. So large a change may come from a sharp peak, and is then unreliable."]}, "run_times": {"this_property": ["r²SCAN relaxation in a fixed cell, 5 runs (5 atoms, 972 k-points, spin-polarised): from 51 s (1 step) to 98 s (4 steps) on 16 vCPUs (AMD EPYC), summing to 6.0 min."]}}